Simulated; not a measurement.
{"formula": "NaCoCrF6", "space_group": "P-31c", "property": "magnetic ordering temperature, exchange couplings and magnons", "method": {"name": "r²SCAN+U (U = 2.3 eV on Co and 1 eV on Cr) fit to collinear orders' energies, with a classical Monte Carlo", "program": "The DFT code and UppASD 6.0.2", "known_error": "On oxides and fluorides with a U it was mostly too low, and came within a quarter of the measured ordering temperature for 7 of 9 in our first test but only 1 of 11 in a second, where it gave 0.1 to 2 times the measured one, and it was far too high for a ferromagnetic iodide."}, "notes": ["These values belong to the calculated collinear order, which may well not be the real one, and another order would have others.", "The couplings are from the energies of collinear orders, with the relaxed crystal held. 15 runs were made, in cells of up to 36 atoms. The k-meshes have 24 to 48 points.", "The Curie–Weiss temperature is much rougher than an ordering temperature, and can have the wrong sign where couplings compete.", "A coupling's neighbours are the number of such pairs that an atom of its first site has, on average.", "With the same couplings, quantum spins S would have mean-field and Curie–Weiss temperatures (S + 1)/S times as large as these classical ones.", "With a U the couplings and magnons may still be too strong. Classical spins order too low, which can hide that in the temperature.", "The remaining notes are on the crystal's structure and ground state.", "In our tests on five chlorides and bromides, the gap in r²SCAN with a U was up to 1.5 eV too narrow. We have tested no fluoride, whose gap may be several eV too narrow.", "r²SCAN+U can choose the wrong magnetic order, or give one to a crystal that really has none."], "caution": "The crystal's structure or ground state is in some doubt; see the notes after the results.", "structure": {"cell": {"a": 5.24, "c": 9.544}, "sites": [["Na", "2b", 0, 0, 0], ["Co", "2c", "1/3", "2/3", 0.25], ["Cr", "2d", "2/3", "1/3", 0.25], ["F", "12i", 0.0188, 0.3663, 0.6411]], "relaxed_in": "r²SCAN+U (U = 2.3 eV on Co and 1 eV on Cr)", "starting_structure": "a calculated one from the Alexandria database"}, "values": {"curie_temperature_K": 3.9, "mean_field_temperature_K": 7.6, "curie_weiss_temperature_K": 7.6, "model_keeps_the_order": true, "magnon_bandwidth_meV": 2.7, "spin_wave_stiffness_meV_Å2": 1.7, "exchange_stiffness_pJ_per_m": 0.04, "mean_spins_with_what_they_induce_μB": {"Co": 3.0, "Cr": 3.0}, "chief_couplings": [{"pair": "Co–Cr", "distance_Å": 3.03, "neighbours": 3, "J_meV": 0.64}, {"pair": "Co–Cr", "distance_Å": 4.77, "neighbours": 2, "J_meV": -0.01}, {"pair": "Co–Cr", "distance_Å": 6.05, "neighbours": 3, "J_meV": 0.01}, {"pair": "Co–Cr", "distance_Å": 7.09, "neighbours": 6, "J_meV": 0.01}, {"pair": "Co–Co", "distance_Å": 5.24, "neighbours": 6, "J_meV": 0.0}, {"pair": "Co–Co", "distance_Å": 5.65, "neighbours": 6, "J_meV": 0.0}, {"pair": "Cr–Cr", "distance_Å": 5.24, "neighbours": 6, "J_meV": -0.02}, {"pair": "Cr–Cr", "distance_Å": 5.65, "neighbours": 6, "J_meV": 0.01}]}, "ground_state": {"method": "r²SCAN+U", "program": "dft", "energy_above_hull_meV_per_atom": 7, "magnetic_order": "ferromagnetic", "kind_of_order_is_decided_in_this_method": false}, "notes_on_the_results": {"notes": ["They are fitted to E = −Σ J e·e over pairs of unit vectors, so a positive J favours parallel spins. There are 8 couplings, out to 7.1 Å, which take in those of longer bonds. The fit has no separate term for one bond within that reach, at 7.09 Å, so its coupling is either missing or taken in by others. The fit misses the energies by 0.00 meV per spin, where those energies span 2.0 meV per spin.", "All of one atom's couplings add up to: Co +2.00, Cr +1.92 meV.", "In the model this order is stable against every small turn, so no spiral, canting or other order lies lower.", "The magnons are from linear spin-wave theory without anisotropy. Their stiffness is the geometric mean of three principal values that run from 0.51 to 3.1 meV Å².", "The remaining notes are on the crystal's structure and ground state.", "The magnetic order is undecided, since the lowest states are too close to rank with confidence."]}, "run_times": {"this_property": ["r²SCAN+U single point, 6 runs (18 atoms, 48 k-points, spin-polarised): 16 to 24 s each on 4 vCPUs (Intel Xeon), summing to 2.1 min.", "r²SCAN+U single point, 9 runs (36 atoms, 24 k-points, spin-polarised): 10 to 37 s each on 16 vCPUs, summing to 3.2 min.", "UppASD, classical Heisenberg Monte Carlo temperature scan with the model's ground state and spin waves (4 spins and 52 couplings per cell, supercells of some thousands of spins): 37 s on 16 vCPUs (AMD EPYC).", "Together these used 69 vCPU-minutes."]}}